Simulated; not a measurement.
{"formula": "Fe12O13", "space_group": "P1", "property": "Bader charges", "method": {"name": "r²SCAN+U (U = 2.5 eV on Fe), with Bader's analysis of the density", "program": "our DFT code", "known_error": "In our tests on over 100 crystals, our DFT code's and VASP's mean charges of an element differed by 0.01 e in the median, and by about 0.3 e at most, in perchlorates, where our DFT code's match a calculation with all the electrons."}, "notes": ["Sites are numbered by element in the order of the structure's list, and are given only where an element's atoms differ by 0.05 e or more.", "A Bader charge is not an oxidation state: in a salt it's usually smaller, and in an alloy it also counts how the atoms share the space.", "Our own script averages the atoms' charges, and gives any maximum of the density on a bond between two like atoms of a non-metal or metalloid to those atoms.", "The remaining notes are on the crystal's structure and ground state.", "In our tests on oxides, the gap in r²SCAN with a U missed measured ones by 0.5 eV on average, and was about as often too wide as too narrow.", "r²SCAN+U can choose the wrong magnetic order, or give one to a crystal that really has none.", "With a U, an order of the d orbitals can distort a crystal far more than it really does."], "caution": "The crystal's structure or ground state is in some doubt; see the notes after the results.", "values": {"mean_charges_e": {"Fe": 1.5, "O": -1.39}, "charges_of_unlike_sites_e": {"Fe1": 1.86, "Fe2": 1.43, "Fe3": 1.44, "Fe4": 1.43, "Fe5": 1.44, "Fe6": 1.44, "Fe7": 1.86, "Fe8": 1.43, "Fe9": 1.43, "Fe10": 1.43, "Fe11": 1.42, "Fe12": 1.44, "O1": -1.41, "O2": -1.35, "O3": -1.42, "O4": -1.42, "O5": -1.38, "O6": -1.39, "O7": -1.39, "O8": -1.4, "O9": -1.37, "O10": -1.39, "O11": -1.37, "O12": -1.37, "O13": -1.39}, "mean_basin_volumes_Å3": {"Fe": 8.9, "O": 11.8}}, "structure": {"cell": {"a": 6.776, "b": 6.827, "c": 6.834, "alpha": 107.2, "beta": 107.36, "gamma": 107.53}, "sites": [["Fe", "1a", 0, 0, 0], ["Fe", "1a", 0.0563, 0.6989, 0.2252], ["Fe", "1a", 0.1455, 0.3839, 0.4502], ["Fe", "1a", 0.2279, 0.0791, 0.6751], ["Fe", "1a", 0.3179, 0.7745, 0.9189], ["Fe", "1a", 0.3955, 0.4783, 0.1472], ["Fe", "1a", 0.4749, 0.164, 0.3726], ["Fe", "1a", 0.5412, 0.8455, 0.5858], ["Fe", "1a", 0.6141, 0.5452, 0.8328], ["Fe", "1a", 0.6907, 0.2227, 0.0649], ["Fe", "1a", 0.847, 0.6369, 0.5278], ["Fe", "1a", 0.9263, 0.3083, 0.7537], ["O", "1a", 0.0454, 0.3387, 0.0867], ["O", "1a", 0.1361, 0.0648, 0.3274], ["O", "1a", 0.1979, 0.7221, 0.5755], ["O", "1a", 0.2834, 0.4331, 0.801], ["O", "1a", 0.343, 0.1141, 0.0407], ["O", "1a", 0.3943, 0.8178, 0.2581], ["O", "1a", 0.4953, 0.4923, 0.4793], ["O", "1a", 0.5582, 0.188, 0.6964], ["O", "1a", 0.6636, 0.9051, 0.9264], ["O", "1a", 0.725, 0.5464, 0.1689], ["O", "1a", 0.8016, 0.2975, 0.4363], ["O", "1a", 0.9145, 0.9682, 0.674], ["O", "1a", 0.9534, 0.671, 0.8847]], "relaxed_in": "r²SCAN+U (U = 2.5 eV on Fe)", "starting_structure": "a calculated one from the Materials Project"}, "ground_state": {"method": "r²SCAN+U", "program": "our DFT code", "energy_above_hull_meV_per_atom": 31, "magnetic_order": "antiferromagnetic"}, "notes_on_the_results": {"notes": ["The remaining notes are on the crystal's structure and ground state.", "The crystal's relaxation began in space group R-3 with 25 atoms in the primitive cell, and didn't keep that symmetry.", "The lowest calculated mixture of competing phases rests on the fitted energy of Fe, with which that metal's compounds are usually off by 0.1 eV for each of its atoms, and seldom by over 0.3. Alloys and other metal-rich compounds of Fe are left out in r²SCAN+U, and one of them might lower the mixture."]}, "run_times": {"this_property": ["Our DFT code, r²SCAN+U single point with Bader charges (50 atoms, 90 k-points, spin-polarised): 8.1 min on 16 vCPUs (AMD EPYC)."]}}